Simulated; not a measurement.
{"subject": "Diffusion of one Sb adatom at a close-packed step of Au(100)", "series": ["Adatoms at a close-packed step of Au(100), in which the adatom changes", "Sb adatoms at a close-packed step of metals' fcc (100) faces, in which the substrate's metal changes"], "substrate": "The cell has Au₈₀ and one adatom, in 11.60 × 13.29 Å at 84°, and is 24.1 Å high. It was cut from the fcc crystal (a = 4.101 Å in r²SCAN+rVV10), with close-packed rows along x, and its lowest 40 atoms are held. The slab is the vicinal (9 1 1) face, whose straight steps have no kinks and lie only four or five rows apart. The clean slab was relaxed in each semilocal method, also from one random shake, which found nothing lower by over 0.02 eV. No other reconstruction was tried, whatever the real face does.", "method": {"r²SCAN+rVV10": "Plane-wave PAW in the DFT code, with a cutoff of 450 eV (the middle of a smooth one), 3 × 3 k-points centred on Γ, Gaussian smearing of 0.15 eV extrapolated to zero, and a dipole correction. Spin is collinear, with a free moment. Each site and saddle is converged to 0.03 eV/Å on DFT's own forces, and each saddle's DFT curvature along its path is negative or nearly zero, unless a doubt says otherwise. Forces had an SCF tolerance of 1e-6 eV an atom, which is looser than the default. Each energy had the default, and the program's search for lower electronic states.", "PBEsol": "Converged in the same way at its own lattice constant (-0.4%), with a cutoff of 420 eV. Its points began at r²SCAN+rVV10's, and it had no search of its own for other sites or paths.", "RPBE": "Converged in the same way at its own lattice constant (+2.4%), with a cutoff of 420 eV. Its points began at r²SCAN+rVV10's, and it had no search of its own for other sites or paths.", "search": "The learned potential PET-MAD-S v1.6.0, corrected to this case's 32 r²SCAN+rVV10 points, proposed the structures. From 19 unlike places it found 6 sites and traced 7 paths between sites, and 4 exchanges with one surface atom, of which DFT followed the lowest if it came within about 0.6 eV of the hops. Every energy here is DFT's, but which sites a saddle joins, and the stability of each point in other directions, rest on that corrected potential.", "left_out": "The energies have no zero-point or thermal part, and no spin–orbit coupling. The cell is neutral, and the surface has no defects but those named."}, "known_errors": ["Against 5 measured barriers along steps, r²SCAN+rVV10's median error is 35% (0.27 eV), and against 10 measured Ehrlich–Schwoebel barriers it is 0.15 eV (120% of their mean size), with 0.68 eV the worst. PBEsol's are 39% and 136%, and RPBE's 30% and 98%. Always guessing the median measured value would err by 18% and 0.05 eV (44%), so both miss our marks. It was noticed afterwards that one measured descent probably counts from a trap at the step's brink. Counted so, r²SCAN+rVV10's median error falls to 0.10 eV (85%), which still misses. Real steps have kinks, at which descent can be easier. On flat faces, mostly of metals, r²SCAN+rVV10's barriers have a median error of 26% against 87 measurements, which misses our mark of 20%.", "Against 26 measured adsorption energies of metal atoms, nearly all on metals, r²SCAN+rVV10's median error is 26% (0.53 eV; always guessing the measured median gives 15%), and it binds too strongly in 21. That misses our mark of 10%.", "A harder search from other starts, begun on another potential, was made for 7 random cases of this sort (1 slower one had not ended, and may do worse). It changed none of 27 barriers by over 0.03 eV, and 1 more had a value in only one of the searches. Rearranged structures are only met by chance, and it met one over 0.1 eV below the usual search's lowest in none of those cases.", "In 4 random cases at steps, one more layer with a finer k-mesh and more vacuum changed barriers by a mean of 0.02 eV (4% of their mean size) and at most 0.05 eV, and adsorption energies by a mean of 0.01 eV (1% or less of their mean size) and at most 0.01 eV. It changed one case's Ehrlich–Schwoebel barriers by more, from +0.09 to -0.06 eV by a hop, and from -0.07 to -0.16 by exchange. Wider terraces weren't tried. "], "meanings": "An adsorption energy is from the clean slab and the free atom, and is negative where the atom binds. The terrace's hop runs along the step, between the first and second rows behind the edge's own. A barrier for descending counts from the lowest site at the brink, or from the terrace's if the brink has none. An Ehrlich–Schwoebel barrier is the descent's saddle less that of the terrace's hop. In an exchange the adatom takes the place of an atom of the edge, and pushes it out to the step's foot. Exchange on the terrace and along the foot isn't covered, though on some (100) faces it is the terrace's easier move.", "energies_eV": {"barrier for hopping on the terrace": {"r²SCAN+rVV10": 0.916, "PBEsol": 0.944, "RPBE": 0.832}, "barrier for hopping along the step's foot": {"r²SCAN+rVV10": 0.457, "PBEsol": 0.482, "RPBE": 0.392}, "barrier for descending by a hop": {"r²SCAN+rVV10": 1.159, "PBEsol": 1.205, "RPBE": 1.014}, "Ehrlich–Schwoebel barrier, by a hop": {"r²SCAN+rVV10": 0.177, "PBEsol": 0.204, "RPBE": 0.108}, "barrier for descending by exchange": {"r²SCAN+rVV10": 0.956, "PBEsol": 0.973, "RPBE": 0.817}, "Ehrlich–Schwoebel barrier, by exchange": {"r²SCAN+rVV10": -0.026, "PBEsol": -0.028, "RPBE": -0.088}, "energy at the step's foot, from the terrace": {"r²SCAN+rVV10": 0.095, "PBEsol": 0.08, "RPBE": 0.163}, "adsorption energy at the step's foot": {"r²SCAN+rVV10": -3.773, "PBEsol": -4.122, "RPBE": -2.936}}, "agreement_between_methods": ["The barrier for hopping along the step's foot spans 0.090 eV among these 3 methods, or 20% of their mean size.", "The adsorption energy at the step's foot spans 1.186 eV among these 3 methods, or 33% of their mean size.", "Of descent by a hop and descent by exchange, descent by exchange is lower in r²SCAN+rVV10, PBEsol and RPBE.", "They agree on the sign of each energy that more than one of them gives."], "rates_per_second": {"about": "At 25, 100, 250 and 400 °C, for crossing one copy of that saddle from the site that its barrier counts from, by transition-state theory with no tunnelling or recrossing. Every method takes r²SCAN+rVV10's prefactors, which treat the adatom alone, on a held slab, as a quantum harmonic oscillator. The prefactors haven't been checked against measurements, and an error of 0.1 eV in a barrier changes a rate 49-fold at 25 °C and 5.6-fold at 400 °C.", "hopping on the terrace": {"prefactor": "2.2e12, 2.2e12, 2.2e12, 2.2e12 (from vibrations of 3.1, 3.2 and 4.1 THz at the site, and 3.9 and 4.7 THz across the saddle)", "r²SCAN+rVV10": "7.2e-4, 9.3e-1, 3.3e3, 3.0e5", "PBEsol": "2.4e-4, 3.9e-1, 1.8e3, 1.9e5", "RPBE": "1.9e-2, 1.3e1, 2.1e4, 1.3e6", "fastest_over_slowest": "78, 33, 12, 6.9"}, "hopping along the step's foot": {"prefactor": "2.6e12, 2.6e12, 2.6e12, 2.6e12 (from vibrations of 2.6, 2.9 and 3.8 THz at the site, and 2.6 and 4.2 THz across the saddle)", "r²SCAN+rVV10": "5.0e4, 1.8e6, 1.0e8, 1.0e9", "PBEsol": "1.9e4, 8.2e5, 6.0e7, 6.5e8", "RPBE": "6.3e5, 1.3e7, 4.4e8, 3.1e9", "fastest_over_slowest": "33, 16, 7.4, 4.7"}, "descending by a hop": {"prefactor": "2.3e12, 2.3e12, 2.3e12, 2.3e12 (from vibrations of 3.1, 3.1 and 4.1 THz at the site, and 3.9 and 4.5 THz across the saddle)", "r²SCAN+rVV10": "5.9e-8, 5.1e-4, 1.6e1, 4.8e3", "PBEsol": "9.8e-9, 1.2e-4, 5.6e0, 2.2e3", "RPBE": "1.7e-5, 4.6e-2, 3.9e2, 5.8e4", "fastest_over_slowest": "1.7e3, 3.8e2, 69, 27"}, "descending by exchange": {"prefactor": "2.2e12, 2.2e12, 2.2e12, 2.2e12 (assumed to be that for hopping on the terrace, so these rates may be tenfold off or more)", "r²SCAN+rVV10": "1.5e-4, 2.7e-1, 1.3e3, 1.5e5", "PBEsol": "7.8e-5, 1.6e-1, 9.3e2, 1.1e5", "RPBE": "3.4e-2, 2.0e1, 2.9e4, 1.7e6", "fastest_over_slowest": "4.3e2, 1.3e2, 32, 15"}}, "sites_and_saddles_in_r²SCAN+rVV10": {"terrace site": {"nearest_neighbours_A": "1 Au at 2.69, 3 Au at 2.70", "distance_beyond_the_edge's_row_A": -4.24, "height_over_the_edge's_row_A": 1.83, "most_displaced_atom_of_the_slab": "Au, by 0.16 Å", "adatom's_Bader_charge_e": 0.56, "adatom's_Hirshfeld_moment_muB": 0.0, "change_in_the_work_function_eV": -0.11, "atoms_around_the_adatom_A": "Sb 0.00 0.00 0.00; Au -1.55 1.71 -1.38; Au 1.56 1.71 -1.39; Au 1.54 -1.27 -1.82; Au -1.54 -1.27 -1.82; Au 0.00 0.55 -3.68"}, "saddle on the terrace": {"energy_over_the_terrace_site_eV": 0.916, "nearest_neighbours_A": "1 Au at 2.55, 1 Au at 2.56", "distance_beyond_the_edge's_row_A": -4.22, "height_over_the_edge's_row_A": 2.06, "most_displaced_atom_of_the_slab": "Au, by 0.34 Å", "adatom's_Bader_charge_e": 0.51, "adatom's_Hirshfeld_moment_muB": 0.0, "change_in_the_work_function_eV": -0.12, "adatom's_rough_share_of_the_motion_along_the_path": 0.9, "atoms_around_the_adatom_A": "Sb 0.00 0.00 0.00; Au 0.00 1.97 -1.62; Au 0.00 -1.43 -2.12; Au 2.91 1.63 -1.67; Au -2.89 1.65 -1.67; Au -2.90 -1.16 -2.08; Au 2.90 -1.18 -2.09; Au -1.40 0.57 -3.89; Au 1.42 0.56 -3.89"}, "site at the brink": {"energy_over_the_terrace_site_eV": -0.066, "nearest_neighbours_A": "2 Au at 2.70, 2 Au at 2.71", "distance_beyond_the_edge's_row_A": -1.36, "height_over_the_edge's_row_A": 1.76, "most_displaced_atom_of_the_slab": "Au, by 0.16 Å", "adatom's_Bader_charge_e": 0.53, "adatom's_Hirshfeld_moment_muB": 0.0, "change_in_the_work_function_eV": -0.09, "atoms_around_the_adatom_A": "Sb 0.00 0.00 0.00; Au -1.54 -1.33 -1.78; Au 1.55 -1.32 -1.77; Au 1.53 1.69 -1.46; Au -1.53 1.69 -1.46; Au 0.00 0.60 -3.67"}, "saddle of the descent by a hop": {"energy_over_the_terrace_site_eV": 1.093, "nearest_neighbours_A": "2 Au at 2.55", "distance_beyond_the_edge's_row_A": 0.56, "height_over_the_edge's_row_A": 1.91, "most_displaced_atom_of_the_slab": "Au, by 0.26 Å", "adatom's_Bader_charge_e": 0.49, "adatom's_Hirshfeld_moment_muB": 0.43, "cell's_moment_muB": 0.44, "change_in_the_work_function_eV": -0.12, "adatom's_rough_share_of_the_motion_along_the_path": 0.92, "atoms_around_the_adatom_A": "Sb 0.00 0.00 0.00; Au -1.68 -0.31 -1.88; Au 1.68 -0.29 -1.89; Au 0.00 1.66 -3.37; Au 1.45 -3.11 -2.29; Au -1.44 -3.13 -2.29"}, "saddle of the descent by exchange": {"energy_over_the_terrace_site_eV": 0.89, "nearest_neighbours_A": "2 Au at 2.67, 1 Au at 2.74, 1 Au at 3.16", "distance_beyond_the_edge's_row_A": -0.27, "height_over_the_edge's_row_A": 1.01, "most_displaced_atom_of_the_slab": "Au, by 2.16 Å, with its neighbours 1 Au at 2.64, 1 Sb at 2.67, 1 Au at 2.70 Å", "adatom's_Bader_charge_e": 0.55, "adatom's_Hirshfeld_moment_muB": 0.0, "change_in_the_work_function_eV": -0.12, "adatom's_rough_share_of_the_motion_along_the_path": 0.37, "atoms_around_the_adatom_A": "Sb 0.00 0.00 0.00; Au 2.50 0.40 -0.84; Au -0.67 2.53 -0.52; Au -0.58 -2.36 -1.26; Au 0.85 -0.53 -2.99; Au 1.06 2.33 -2.58; Au -3.49 0.42 -0.94; Au 2.38 -2.44 -1.31; Au -1.96 -0.58 -3.03; Au -2.18 2.28 -2.67"}, "site at the step's foot": {"energy_over_the_terrace_site_eV": 0.095, "nearest_neighbours_A": "4 Au at 2.75, 1 Au at 2.99", "distance_beyond_the_edge's_row_A": 3.05, "height_over_the_edge's_row_A": -0.03, "most_displaced_atom_of_the_slab": "Au, by 0.17 Å", "adatom's_Bader_charge_e": 0.54, "adatom's_Hirshfeld_moment_muB": 0.0, "change_in_the_work_function_eV": -0.09, "atoms_around_the_adatom_A": "Sb 0.00 0.00 0.00; Au 1.56 -1.10 -1.97; Au -1.57 -1.09 -1.97; Au -1.53 1.76 -1.46; Au 1.52 1.76 -1.46; Au 0.00 -2.96 -0.39; Au -0.01 0.52 -3.84"}, "saddle along the step's foot": {"energy_over_the_terrace_site_eV": 0.552, "nearest_neighbours_A": "1 Au at 2.65, 1 Au at 2.71, 1 Au at 2.85, 1 Au at 2.91", "distance_beyond_the_edge's_row_A": 2.4, "height_over_the_edge's_row_A": 0.41, "most_displaced_atom_of_the_slab": "Au, by 0.39 Å", "adatom's_Bader_charge_e": 0.51, "adatom's_Hirshfeld_moment_muB": 0.0, "change_in_the_work_function_eV": -0.07, "adatom's_rough_share_of_the_motion_along_the_path": 0.64, "atoms_around_the_adatom_A": "Sb 0.00 0.00 0.00; Au -0.41 -0.42 -2.59; Au 1.22 -2.33 -0.67; Au -1.80 -2.10 -0.72; Au -0.32 2.34 -1.71; Au 2.57 -0.31 -2.14; Au 2.58 2.47 -1.88; Au -3.34 -0.31 -2.25"}}, "clean_surface": {"work_function_eV": {"r²SCAN+rVV10": 5.13, "PBEsol": 5.18, "RPBE": 4.89}}, "free_atom": {"moment_muB": {"r²SCAN+rVV10": 3.0, "PBEsol": 3.0, "RPBE": 3.0}}, "run_times": ["r²SCAN+rVV10 relaxation of a bulk metal in the DFT code (1 atoms): 8 s on 8 vCPUs (AMD EPYC).", "r²SCAN+rVV10 relaxation of a clean slab (80 atoms): 1,035 s on 16 vCPUs (AMD EPYC 9755).", "search for sites and paths on the learned potential PET-MAD-S v1.6.0 (81 atoms): 393 s on 8 vCPUs (Intel Xeon).", "r²SCAN+rVV10 single points that steer the search in the DFT code, 4 runs (81 atoms): 15 to 23 s each on one H100.", "search for sites and paths on the learned potential PET-MAD-S v1.6.0, corrected to the DFT points so far, 3 runs (81 atoms): 363 to 488 s each on 8 vCPUs (AMD EPYC, Intel Xeon).", "r²SCAN+rVV10 points that settle a minimum, and its search for lower states, in the DFT code, 4 runs (81 atoms): 38 to 52 s each on one H100.", "r²SCAN+rVV10 points that settle a saddle, and its search for lower states, in the DFT code, 5 runs (81 atoms): 44 to 112 s each on one H100.", "r²SCAN+rVV10 single point of a clean slab, with the search for lower states, in the DFT code (80 atoms): 721 s on 16 vCPUs (AMD EPYC).", "r²SCAN+rVV10 states of a free atom in the DFT code (1 atoms): 40 s on 8 vCPUs (AMD EPYC).", "r²SCAN+rVV10 single points for the adatom's vibrations in the DFT code, 6 runs (81 atoms): 23 to 72 s each on one H100.", "PBEsol relaxation of a bulk metal in the DFT code (1 atoms): 7 s on 8 vCPUs (AMD EPYC).", "PBEsol relaxation of a clean slab, 2 runs (80 atoms): 87 to 817 s each on 16 vCPUs (Intel Xeon 6975P-C, Intel Xeon Platinum 8488C).", "PBEsol single point of a clean slab, with the search for lower states, in the DFT code (80 atoms): 424 s on 16 vCPUs (Intel Xeon 6975P-C).", "PBEsol states of a free atom in the DFT code (1 atoms): 12 s on 8 vCPUs (AMD EPYC).", "PBEsol points that settle a minimum, and its search for lower states, in the DFT code, 3 runs (81 atoms): 30 to 38 s each on one H100.", "PBEsol points that settle a saddle, and its search for lower states, in the DFT code, 5 runs (81 atoms): 36 to 69 s each on one H100.", "RPBE relaxation of a bulk metal in the DFT code (1 atoms): 7 s on 8 vCPUs (AMD EPYC).", "RPBE relaxation of a clean slab, 2 runs (80 atoms): 122 to 603 s each on 16 vCPUs (AMD EPYC 9755).", "RPBE single point of a clean slab, with the search for lower states, in the DFT code (80 atoms): 672 s on 16 vCPUs (AMD EPYC 9755).", "RPBE states of a free atom in the DFT code (1 atoms): 14 s on 8 vCPUs (AMD EPYC).", "RPBE points that settle a minimum, and its search for lower states, in the DFT code, 3 runs (81 atoms): 36 to 69 s each on one H100.", "RPBE points that settle a saddle, and its search for lower states, in the DFT code, 5 runs (81 atoms): 44 to 53 s each on one H100."]}